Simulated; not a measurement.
{"formula": "Ba5Ga5Sn", "space_group": "P-6m2", "property": "Bader charges", "method": {"name": "r²SCAN, with Bader's analysis of the density", "program": "our DFT code", "known_error": "In our tests on over 100 crystals, our DFT code's and VASP's mean charges of an element differed by 0.01 e in the median, and by about 0.3 e at most, in perchlorates, where our DFT code's match a calculation with all the electrons."}, "notes": ["Sites are numbered by element in the order of the structure's list, and are given only where an element's atoms differ by 0.05 e or more.", "A Bader charge is not an oxidation state: in a salt it's usually smaller, and in an alloy it also counts how the atoms share the space.", "Our own script averages the atoms' charges, and gives any maximum of the density on a bond between two like atoms of a non-metal or metalloid to those atoms.", "Electrons between the atoms, as in an electride, count as an atom's unless the density has a maximum there.", "The values leave out spin–orbit coupling."], "values": {"mean_charges_e": {"Ba": 1.1, "Ga": -0.66, "Sn": -2.17}, "charges_of_unlike_sites_e": {"Ga1": -0.81, "Ga2": -0.56}, "mean_basin_volumes_Å3": {"Ba": 30.6, "Ga": 26.4, "Sn": 60.1}}, "structure": {"cell": {"a": 6.064, "c": 10.842}, "sites": [["Ba", "1a", 0, 0, 0], ["Ba", "2h", "1/3", "2/3", 0.3316], ["Ba", "2i", "2/3", "1/3", 0.2055], ["Ga", "2g", 0, 0, 0.3355], ["Ga", "3k", 0.8132, 0.1868, 0.5], ["Sn", "1c", "1/3", "2/3", 0]], "relaxed_in": "r²SCAN", "starting_structure": "a calculated one from the Materials Project"}, "ground_state": {"method": "r²SCAN", "program": "our DFT code", "energy_above_hull_meV_per_atom": 10, "magnetic_order": "none"}, "run_times": {"this_property": ["Our DFT code, r²SCAN single point with Bader charges (11 atoms, 405 k-points): 21 s on 4 vCPUs (AMD EPYC)."]}}